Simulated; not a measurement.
{"formula": "Na2CuMgF6", "space_group": "P2_1/c", "property": "band gap", "method": {"name": "HSE06, without phonons or spin–orbit coupling", "program": "dft", "known_error": "In our tests on 44 magnetic insulators of 3d metals, HSE06 missed the measured gap, mostly an edge of absorption, by 0.7 eV on average, and was usually too wide."}, "notes": ["Excitations within a partly filled d shell can absorb light far below this gap.", "The remaining notes are on the crystal's structure and ground state.", "r²SCAN can choose the wrong magnetic order, or give one to a crystal that really has none."], "caution": "The crystal's structure or ground state is in some doubt; see the notes after the results.", "structure": {"cell": {"a": 5.399, "b": 5.606, "c": 9.152, "beta": 125.41}, "sites": [["Na", "4e", 0.2687, 0.059, 0.7531], ["Cu", "2a", 0, 0, 0], ["Mg", "2d", 0.5, 0, 0.5], ["F", "4e", 0.1437, 0.0331, 0.2429], ["F", "4e", 0.2573, 0.6911, 0.0536], ["F", "4e", 0.3624, 0.206, 0.0501]], "relaxed_in": "r²SCAN", "starting_structure": "a calculated one from the Alexandria database"}, "values": {"band_gap_eV": 4.39, "gap_type": "direct", "valence_top_at": "Γ", "conduction_bottom_at": "Γ", "least_direct_gap_eV": 4.39, "sizes_of_the_largest_moments_within_atomic_spheres_μB": {"Cu": 0.84}}, "ground_state": {"method": "r²SCAN", "program": "dft", "energy_above_hull_meV_per_atom": 20, "band_gap_eV": 1.06, "magnetic_order": "ferromagnetic", "kind_of_order_is_decided_in_this_method": false}, "notes_on_the_results": {"notes": ["Both edges belong to the minority spin.", "The remaining notes are on the crystal's structure and ground state.", "The magnetic order is undecided, since the lowest states are too close to rank with confidence.", "The gap depends on the order: in r²SCAN and on the same k-points, another state, with opposed spins and no net moment, has a gap that is 0.09 eV wider."]}, "run_times": {"this_property": ["HSE06 single point with band energies (20 atoms, 36 k-points, bands at 7 k-points, spin-polarised): 54 s on 16 vCPUs (Intel Xeon)."]}}